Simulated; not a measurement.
{"formula": "CsNa(ClO3)2", "space_group": "C2/c", "property": "band gap", "method": {"name": "HSE06, without phonons or spin–orbit coupling, but for the values that name the coupling", "program": "dft"}, "structure": {"cell": {"a": 8.851, "b": 12.798, "c": 7.123, "beta": 109.47}, "sites": [["Cs", "4e", 0, 0.1613, 0.25], ["Na", "4e", 0, 0.526, 0.25], ["Cl", "8f", 0.2342, 0.1115, 0.8243], ["O", "8f", 0.0891, 0.3881, 0.0601], ["O", "8f", 0.1959, 0.2105, 0.7122], ["O", "8f", 0.2122, 0.0249, 0.6759]], "relaxed_in": "r²SCAN", "starting_structure": "a calculated one from the Alexandria database"}, "values": {"band_gap_eV": 7.01, "gap_type": "direct", "valence_top_at": "Γ", "conduction_bottom_at": "Γ", "least_direct_gap_eV": 7.01, "band_gap_with_spin_orbit_eV": 7.01}, "ground_state": {"method": "r²SCAN", "program": "dft", "energy_above_hull_meV_per_atom": 135, "band_gap_eV": 5.81, "magnetic_order": "none"}, "notes_on_the_results": {"notes": ["Spin–orbit coupling doesn't change the gap in r²SCAN on this structure, and so is taken not to change HSE06's."], "on_the_method": {"known_error": "In our tests on 19 crystals other than halides to which it gave over 6 eV, HSE06 missed the measured gap, mostly an edge of absorption, by 0.65 eV on average, and was usually too narrow."}}, "run_times": {"this_property": ["HSE06 single point with band energies (20 atoms, 18 k-points, bands at 4 k-points): 26 s on 16 vCPUs (Intel Xeon).", "r²SCAN+SOC single point with band energies (20 atoms, 24 k-points, with a search for the band edges over many further k-points): 20 s on 16 vCPUs (Intel Xeon).", "Together these used 12 vCPU-minutes.", "Of these, the runs added for a study of the band edges with spin–orbit coupling (methods run: r²SCAN+SOC) used 5.3 vCPU-minutes.", "A calculation may also rest on runs that weren't added for it."]}}